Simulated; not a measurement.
{"material": "amorphous Al₅₀Y₃₉Hf₁₁ oxide", "family": "amorphous high-κ oxides", "design": {"base": "Al", "second": "Hf", "second_percent": 11, "third": "Y", "third_percent": 39, "fourth": null, "fourth_percent": 0, "nitrogen": 0}, "nominal_atomic_percent": {"Al": 19.57, "Hf": 4.31, "O": 60.86, "Y": 15.26}, "method": "One cell of this glass, which learned potentials quenched from the melt and DFT then relaxed. One cell's values scatter about the glass's. Springs kept the hot anions from pairing. So fast a quench leaves more disorder than a real glass has, and the composition may really crystallise or unmix. VASP then calculated the cells in r²SCAN+rVV10 at one k-point, without spin. A cell counts as relaxed if no force is over 0.15 eV/Å. A learned potential proposes how the ions follow a strain or a field, and directions in which it slides are pinned. That can leave one cell's modulus a fifth too high. The moduli are Voigt's averages, an upper bound. Neighbours are counted within 1.32 times the cation's usual distance to its three nearest anions, and their means are over the cations. The mean bond length averages each kind of bond's median. The formation energy is from the elements' crystals and molecules, whose runs had their own cutoff and k-meshes, with no correction. The electrons' responses are plain r²SCAN's. The spectrum is of independent electrons on a finer mesh, with the empty bands raised by HSE06's shift. Tauc's line is fitted where α is 30,000 to 200,000 per cm, and no gap is given where it ends well below the cells' lowest transitions. The index is at 633 nm, from ε∞ in a finite field, with that spectrum's dispersion.", "check_against_measurements": {"summary": "Against measurements on dense films and bulk glasses of oxides and oxynitrides, this method's mean error, and its root-mean-square error in a change, were: density 1% low and 5% (45 cases); Young's modulus 18% low and 21% (29 cases); index 1% high and 3% (34 cases); dielectric constant κ 3% low and 37% (76 cases); Tauc gap 13% low and 23% (31 cases, and 1 with no value). Over amorphous materials of all sorts, they were 1% high and 2% for 50 bond lengths, and 1% high and 13% for 53 coordination numbers. No formation energy or thermal conductivity was compared.", "properties": {"density": {"bar": "met", "least_change_taken_as_resolved": "12%"}, "Young's modulus": {"bar": "missed, with an error in a change of 21% (23% among films), against a bar of 11% and 64% for predicting no change", "least_change_taken_as_resolved": "26%"}, "refractive index": {"bar": "missed, with an error in a change of 4.1% among films, against a bar of 3.5% and 19% for predicting no change", "least_change_taken_as_resolved": "7%"}, "dielectric constant κ": {"bar": "missed, with an error in a change of 37% (45% among films), against a bar of 15% and 90% for predicting no change", "least_change_taken_as_resolved": "57%"}, "Tauc gap": {"bar": "missed, with an error in a change of 23%, against a bar of 9% and 39% for predicting no change", "least_change_taken_as_resolved": "26%"}, "mean bond length": {"bar": "missed, with an error in a change of 2.7% among films, against a bar of 2% and 22% for predicting no change", "least_change_taken_as_resolved": "4%"}, "mean coordination number": {"bar": "missed, with an error in a change of 13% (15% among films), against a bar of 10% and 69% for predicting no change", "least_change_taken_as_resolved": "17%"}}}, "atoms_in_the_cell": {"Al": 19, "Hf": 4, "O": 59, "Y": 15}, "density_g_per_cm3": 4.804, "youngs_modulus_gpa": 139.158, "mean_coordination": 5.368, "mean_bond_length_angstrom": 2.069, "formation_energy_ev_per_atom": -3.565, "static_dielectric_constant": 13.783, "refractive_index": 1.848, "tauc_gap_ev": 5.934, "bulk_modulus_gpa": 118.25, "shear_modulus_gpa": 53.363, "electronic_dielectric_constant": 3.34, "hse06_gap_between_levels_at_gamma_ev": 5.776, "failures": [], "structure_from_the_learned_potential": {"cubic_cell_side_angstrom": 10.67, "positions_angstrom": {"Al": [[6.771, 4.175, 10.55], [1.477, 0.263, 0.104], [8.796, 7.11, 2.137], [7.923, 4.006, 5.092], [9.964, 8.109, 6.763], [6.255, 4.971, 2.799], [4.024, 9.154, 10.644], [3.483, 0.186, 3.062], [0.927, 1.129, 2.934], [8.494, 1.859, 6.787], [1.976, 3.231, 9.196], [0.048, 3.047, 5.117], [3.525, 0.581, 8.525], [5.187, 9.445, 5.711], [6.747, 7.577, 10.571], [9.436, 7.426, 9.363], [4.25, 3.255, 7.2], [1.439, 8.215, 10.667], [6.157, 8.347, 8.085]], "Hf": [[7.105, 7.109, 4.879], [4.174, 6.277, 6.272], [0.994, 6.262, 4.153], [9.498, 2.596, 9.93]], "O": [[5.736, 7.513, 1.431], [4.589, 4.657, 2.167], [10.317, 6.37, 2.577], [0.73, 7.336, 5.994], [7.263, 4.25, 1.508], [0.345, 3.843, 9.17], [2.733, 5.469, 5.192], [4.077, 9.724, 1.786], [10.644, 0.825, 10.025], [4.383, 3.065, 5.487], [0.412, 6.892, 10.148], [1.248, 2.548, 3.941], [2.711, 4.221, 10.496], [5.685, 2.807, 10.347], [2.373, 9.579, 9.922], [4.376, 10.585, 4.635], [7.553, 3.314, 6.662], [10.073, 8.879, 8.45], [0.314, 4.722, 5.472], [8.106, 3.967, 9.419], [5.077, 8.092, 9.52], [6.684, 3.619, 3.912], [10.532, 9.804, 5.963], [4.18, 1.833, 2.857], [9.91, 0.712, 2.736], [8.15, 1.496, 0.351], [6.218, 5.76, 10.0], [10.064, 3.354, 1.049], [7.659, 0.812, 5.691], [2.365, 10.63, 7.332], [5.839, 9.859, 7.316], [7.559, 6.265, 3.084], [0.559, 9.444, 0.882], [6.111, 7.106, 6.8], [8.576, 7.224, 0.374], [9.197, 3.158, 4.283], [10.264, 2.02, 6.489], [5.049, 4.819, 7.598], [7.588, 7.721, 8.886], [7.076, 9.586, 0.159], [9.607, 6.42, 7.868], [6.395, 8.987, 4.487], [8.065, 5.585, 5.702], [2.202, 7.772, 3.702], [4.742, 1.735, 7.919], [1.982, 1.225, 1.495], [1.885, 10.581, 3.728], [2.913, 6.473, 7.893], [3.927, 8.254, 5.974], [2.442, 1.591, 9.63], [3.0, 7.434, 0.458], [2.558, 3.63, 7.633], [2.004, 5.247, 2.626], [8.592, 1.26, 8.413], [7.118, 0.739, 3.008], [5.275, 6.162, 4.317], [4.561, 0.08, 9.955], [8.618, 8.194, 5.641], [8.525, 8.812, 2.601]], "Y": [[3.195, 3.717, 3.847], [2.021, 9.267, 5.452], [6.278, 9.529, 2.272], [6.526, 0.894, 9.417], [0.211, 0.225, 7.81], [9.175, 10.199, 0.866], [0.973, 5.479, 7.393], [5.849, 1.652, 4.662], [7.447, 5.392, 7.822], [3.899, 2.507, 0.773], [3.81, 6.855, 2.52], [0.652, 5.093, 0.891], [8.787, 10.123, 4.464], [8.343, 2.512, 2.365], [4.045, 5.942, 9.627]]}}, "structure_relaxed_by_dft": {"cubic_cell_side_angstrom": 10.659, "positions_angstrom": {"Al": [[6.772, 4.188, 10.543], [1.487, 0.268, 0.103], [8.78, 7.104, 2.131], [7.903, 3.99, 5.093], [9.956, 8.104, 6.76], [6.236, 4.977, 2.806], [4.022, 9.133, 10.632], [3.47, 0.191, 3.045], [0.924, 1.136, 2.929], [8.492, 1.85, 6.784], [1.974, 3.224, 9.192], [0.048, 3.043, 5.115], [3.531, 0.57, 8.52], [5.174, 9.433, 5.697], [6.738, 7.577, 10.552], [9.423, 7.42, 9.353], [4.261, 3.254, 7.207], [1.434, 8.211, 10.636], [6.151, 8.343, 8.074]], "Hf": [[7.094, 7.096, 4.881], [4.168, 6.261, 6.266], [0.982, 6.254, 4.156], [9.492, 2.591, 9.926]], "O": [[5.712, 7.503, 1.413], [4.578, 4.64, 2.14], [10.299, 6.364, 2.579], [0.729, 7.329, 5.99], [7.256, 4.259, 1.513], [0.338, 3.821, 9.149], [2.712, 5.462, 5.198], [4.066, 9.707, 1.783], [10.637, 0.831, 10.025], [4.39, 3.074, 5.493], [0.411, 6.877, 10.129], [1.251, 2.548, 3.944], [2.689, 4.229, 10.488], [5.668, 2.837, 10.322], [2.377, 9.576, 9.9], [4.369, 10.568, 4.616], [7.537, 3.298, 6.664], [10.072, 8.87, 8.448], [0.301, 4.718, 5.468], [8.101, 3.961, 9.41], [5.077, 8.08, 9.505], [6.671, 3.612, 3.907], [10.522, 9.79, 5.964], [4.184, 1.836, 2.868], [9.898, 0.718, 2.732], [8.128, 1.5, 0.355], [6.223, 5.765, 9.983], [10.059, 3.342, 1.059], [7.655, 0.799, 5.695], [2.378, 10.616, 7.315], [5.814, 9.848, 7.3], [7.54, 6.273, 3.077], [0.564, 9.439, 0.875], [6.1, 7.101, 6.789], [8.566, 7.204, 0.368], [9.179, 3.136, 4.294], [10.263, 2.014, 6.487], [5.053, 4.821, 7.594], [7.584, 7.719, 8.868], [7.075, 9.564, 0.16], [9.598, 6.418, 7.854], [6.388, 8.972, 4.482], [8.051, 5.569, 5.697], [2.193, 7.761, 3.699], [4.747, 1.731, 7.916], [1.998, 1.224, 1.5], [1.877, 10.576, 3.725], [2.917, 6.484, 7.887], [3.929, 8.228, 5.935], [2.444, 1.586, 9.618], [2.994, 7.434, 0.445], [2.576, 3.643, 7.64], [1.998, 5.237, 2.634], [8.591, 1.254, 8.411], [7.106, 0.733, 3.007], [5.269, 6.117, 4.298], [4.57, 0.066, 9.944], [8.614, 8.178, 5.631], [8.519, 8.804, 2.593]], "Y": [[3.2, 3.719, 3.854], [2.021, 9.258, 5.442], [6.268, 9.515, 2.268], [6.521, 0.909, 9.409], [0.224, 0.228, 7.807], [9.17, 10.197, 0.867], [0.981, 5.477, 7.388], [5.841, 1.645, 4.671], [7.442, 5.384, 7.816], [3.91, 2.55, 0.801], [3.791, 6.846, 2.511], [0.646, 5.09, 0.899], [8.78, 10.113, 4.456], [8.325, 2.511, 2.365], [4.044, 5.929, 9.617]]}}, "run_times": ["melt and quench on the learned potential PET-MAD-S 1.6 (with VASP's single points, to correct its pressure), 6 runs (97 to 100 atoms): 6,516 to 7,230 s each on 4 vCPUs (AMD EPYC).", "r²SCAN+rVV10 relaxation in VASP, 6 runs (97 to 100 atoms): 260 to 553 s each on 16 vCPUs (AMD EPYC, Intel Xeon).", "r²SCAN response to a field in VASP, 4 runs (97 to 100 atoms): 1,407 to 1,651 s each on 16 vCPUs (AMD EPYC).", "r²SCAN+rVV10 force constants in VASP, 4 runs (97 to 100 atoms): 539 to 787 s each on 16 vCPUs (AMD EPYC, Intel Xeon).", "r²SCAN+rVV10 elastic constants in VASP, 6 runs (97 to 100 atoms): 714 to 1,302 s each on 16 vCPUs (AMD EPYC, Intel Xeon).", "HSE06 levels in VASP, 4 runs (97 to 100 atoms): 163 to 250 s each on 16 vCPUs (AMD EPYC, Intel Xeon).", "r²SCAN optical spectrum in VASP, 4 runs (97 to 100 atoms): 579 to 1,053 s each on 16 vCPUs (AMD EPYC, Intel Xeon)."]}